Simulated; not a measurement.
{"formula": "Na5AgP2", "space_group": "P6_3/mmc", "property": "band gap", "method": {"name": "HSE06, without phonons or spin–orbit coupling, but for the values that name the coupling", "program": "dft", "known_error": "In our tests on 80 compounds of Cu or Ag, HSE06 missed the measured gap by 0.35 eV on average, and was usually too narrow."}, "structure": {"cell": {"a": 4.991, "c": 17.42}, "sites": [["Na", "2c", "1/3", "2/3", 0.25], ["Na", "4e", 0, 0, 0.1337], ["Na", "4f", "1/3", "2/3", 0.0511], ["Ag", "2d", "1/3", "2/3", 0.75], ["P", "4f", "1/3", "2/3", 0.6136]], "relaxed_in": "r²SCAN", "starting_structure": "a calculated one from the Alexandria database"}, "values": {"band_gap_eV": 1.24, "gap_type": "direct", "valence_top_at": "Γ", "conduction_bottom_at": "Γ", "least_direct_gap_eV": 1.24, "band_gap_with_spin_orbit_eV": 1.21}, "ground_state": {"method": "r²SCAN", "program": "dft", "energy_above_hull_meV_per_atom": 19, "band_gap_eV": 0.96, "magnetic_order": "none"}, "notes_on_the_results": {"notes": ["The conduction bands are as low at M, to within 0.01 eV.", "The gap with spin–orbit coupling is HSE06's, less the 0.03 eV that the coupling takes from the gap in r²SCAN on this structure."]}, "run_times": {"this_property": ["HSE06 single point (16 atoms, 72 k-points): 20 s on 16 vCPUs (AMD EPYC).", "r²SCAN+SOC single point with band energies (16 atoms, 72 k-points, with a search for the band edges over many further k-points): 15 s on 16 vCPUs (AMD EPYC).", "Together these used 9.3 vCPU-minutes.", "Of these, the runs added for a study of the band edges with spin–orbit coupling (methods run: r²SCAN+SOC) used 4.0 vCPU-minutes.", "A calculation may also rest on runs that weren't added for it."]}}